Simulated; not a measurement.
{"formula": "Mg3PdPt2", "space_group": "Cmmm", "property": "electric field gradients and quadrupole couplings", "method": {"name": "r²SCAN", "program": "our DFT code", "known_error": "These runs use's own PAW data, which differ from the ground state's."}, "notes": ["The gradients are for atoms at rest. Vzz is the tensor's principal value of largest size. A coupling is the size of eQVzz/h, for the isotope's tabulated quadrupole moment Q (Stone, IAEA, INDC(NDS)-0833, 2021). A site's number counts its element's sites in the structure's order.", "Spin–orbit coupling is left out, which can move the gradients at and beside Pt. In our tests it moved some heavy elements' by next to nothing, and Bi's in Bi₂Se₃ by over half.", "We haven't compared a gradient at Pt with measurement, so the known error doesn't cover it."], "caution": "Some of these results are doubtful; see the notes after them.", "structure": {"cell": {"a": 4.236, "b": 12.704, "c": 3.46}, "sites": [["Mg", "2a", 0, 0, 0], ["Mg", "4i", 0, 0.3321, 0], ["Pd", "2c", 0.5, 0, 0.5], ["Pt", "4j", 0, 0.1663, 0.5]], "relaxed_in": "r²SCAN", "starting_structure": "a calculated one from the Alexandria database"}, "values": {"sites": {"Mg1": {"Vzz_1e21_V_per_m2": 0.73, "asymmetry": 0.7, "isotope": "25Mg", "quadrupole_coupling_size_MHz": 3.5, "highest_NQR_line_MHz": 0.974}, "Mg2": {"Vzz_1e21_V_per_m2": -0.59, "asymmetry": 0.69, "isotope": "25Mg", "quadrupole_coupling_size_MHz": 2.84, "highest_NQR_line_MHz": 0.79}, "Pd": {"Vzz_1e21_V_per_m2": 7.01, "asymmetry": 0.01, "isotope": "105Pd", "quadrupole_coupling_size_MHz": 112, "highest_NQR_line_MHz": 33.5}, "Pt": {"Vzz_1e21_V_per_m2": 15.9, "asymmetry": 0.02, "Vzz_axis": "along c"}}}, "ground_state": {"method": "r²SCAN", "program": "our DFT code", "energy_above_hull_meV_per_atom": 6, "magnetic_order": "none"}, "notes_on_the_results": {"notes": ["By Löwdin's projections in our DFT code, Pt's d orbitals hold 9.44 electrons, and dxy + dx²−y² − (dxz + dyz)/2 − dz² is −0.05, with z along the axis of Vzz. These counts move charge from anions to cations, so they compare only between sites with like neighbours, and to about 0.03 electron. A positive imbalance makes Vzz more positive, but uneven p orbitals, which aren't counted, often outweigh it.", "The gradient at Pd and Pt is what is left of large parts that cancel. In our repeats of gradients over 0.3 × 10²¹ V/m² that passed our other checks, our DFT code's and VASP's sizes differed by over a quarter at 3 of 36 sites of Pd.", "At Mg1, Mg2 and Pd, a coarser mesh of k-points may change the gradient by up to a quarter, or by 0.04 × 10²¹ V/m² where it is small."]}, "run_times": {"this_property": ["Our DFT code, r²SCAN single point with electric field gradients (6 atoms, 4,160 k-points): 96 s on 4 vCPUs (Intel Xeon).", "Our DFT code, r²SCAN single point with electric field gradients on a coarser k-mesh as a check (6 atoms, 1,944 k-points): 37 s on 4 vCPUs (Intel Xeon).", "Our DFT code, r²SCAN single point (6 atoms, 972 k-points): 24 s on 4 vCPUs (AMD EPYC).", "Together these used 10 vCPU-minutes."]}}